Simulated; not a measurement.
{"formula": "Mg3MnO4", "space_group": "Pm-3m", "property": "orbital make-up of the electronic states", "method": {"name": "r²SCAN+U (U = 1.7 eV on Mn), with Löwdin's projections of the states", "program": "our DFT code", "known_error": "In our tests on eleven compounds of Cr to Ni, VASP's U, which acts on other orbitals than our DFT code's, gave the d states 1 to 9 points more of the valence edge, in one made the lowest empty state another band's, and moved the d states' centre up by up to 0.4 eV and the anion's p down by up to 0.6 in the five where those were compared, while another choice of orbitals often changes a share by 10 to 60% of itself."}, "notes": ["Our DFT code projects the states on free atoms' orbitals, made orthogonal by Löwdin's method, and our own script averages over energy, so counts and shares are approximate.", "A shell's centre is the mean energy of the middle 80% of its filled states, over all its element's atoms, and its marks are the means around their 10% and 90% points. Its count includes its share of the bonds, so a formally empty shell has one too.", "What a shell has below the lowest energy that is counted, as in the 2s bands of N, O and F, is left out, so its count can be short.", "Energies are from the valence-band top, and states are counted down to −12 eV. A shell may have gaps between its marks, so its centre is a mean and needn't be a level. Weight in a distant band can pull a mark far out, and the centre too.", "The U lowers the filled states of the shell that it acts on and raises the empty ones, so these figures depend on its size.", "The shares of the highest filled and the lowest empty state are means over any states that are degenerate with them. Those within 0.3 eV can differ, since a flatter band nearby can outweigh that state.", "The remaining notes are on the crystal's structure and ground state.", "In our tests on oxides of divalent Mn or Ni, the gap in r²SCAN with a U was mostly too narrow, by up to 1.8 eV.", "r²SCAN+U can choose the wrong magnetic order, or give one to a crystal that really has none."], "caution": "Some of these results are doubtful; see the notes after them.", "structure": {"cell": {"a": 4.285}, "sites": [["Mg", "3c", 0, 0.5, 0.5], ["Mn", "1a", 0, 0, 0], ["O", "1b", 0.5, 0.5, 0.5], ["O", "3d", 0.5, 0, 0]], "relaxed_in": "r²SCAN+U (U = 1.7 eV on Mn)", "starting_structure": "a calculated one from the Materials Project"}, "values": {"filled_shells": {"Mn 3d": {"electrons_per_atom": 5.2, "centre_eV": -2.45, "lower_mark_eV": -5.5, "upper_mark_eV": -0.1}, "O 2p": {"electrons_per_atom": 5.5, "centre_eV": -4.19, "lower_mark_eV": -6.1, "upper_mark_eV": -2.5}}, "shares_within_0.3_eV_of_the_valence_band_top_percent": {"Mn 3d": 60, "O 2p": 36, "the rest": 4}, "shares_within_0.3_eV_of_the_conduction_band_bottom_percent": {"O 2p": 3, "the rest": 97}, "shares_of_the_highest_filled_state_percent": {"Mn 3d": 56, "O 2p": 41, "the rest": 3}, "shares_of_the_lowest_empty_state_percent": {"the rest": 100}}, "ground_state": {"method": "r²SCAN+U", "program": "our DFT code", "energy_above_hull_meV_per_atom": 31, "magnetic_order": "antiferromagnetic"}, "notes_on_the_results": {"notes": ["The rest of the states lies in shells that aren't named, such as most elements' outer s, or in no orbital, as between the atoms. At the conduction-band bottom it is so large that the named shells are a poor description. Most metals' empty p shells aren't projected on, so their neighbours' counts and shares take in part of that weight.", "The remaining notes are on the crystal's structure and ground state.", "Another structure of this formula, one from the Materials Project in space group I4/mmm, lies 7 meV per atom below the crystal."]}, "run_times": {"this_property": ["Our DFT code, r²SCAN+U single point with density of states (16 atoms, 5×5×5 k-mesh, 11×11×11 k-mesh for the density of states, spin-polarised): 13 s on 16 vCPUs (AMD EPYC)."]}}